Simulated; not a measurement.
{"material": "amorphous SiO₂/largely crystalline HfO₂ with an oxide layer of 50% Dy and 50% Sn", "family": "dipole layers between amorphous silica and largely crystalline hafnia", "design": {"dopant": "Sn", "codopant": "Dy", "share": 50}, "added_cations_1e14_per_cm2": {"Dy": 3.63, "Sn": 3.63}, "method": "Learned potentials made this structure. NEP89 quenched the two films, and PET-MAD relaxed them, and then, with every mass set to 25 u, melted the middle of the stack at 5000 K, held it at 3200 K for 4.5 ps, cooled it to 1400 K in 9 ps and then to 100 K, and relaxed it. r²SCAN in our DFT code at 500 eV (PAW, Γ point, dipole correction) then relaxed it for up to 12 steps, towards 0.12 eV/Å. Atoms tagged 0 stayed where the potentials put them, and those tagged 2 moved as one body. The undoped stacks' and crystalline oxides' values were calculated beforehand in our DFT code, with the same PAW files. A threshold shift is the vacuum step of a blank, which is the same stack with a layer of HfO₂, less this stack's. The learned potential is poor for open 4f shells, so it melted Y in place of Dy, and only the DFT relaxation tells the two apart. There Dy is trivalent, with its 4f electrons held in the core, so their levels are left out of the gap.", "check_against_measurements": "This method missed its check: for six elements, differences between mean shifts were 0.32 V off, where 0.25 was allowed and predicting no change gives 0.44. That supports a large change's direction, and not its size. The other quantities are unchecked. Measured with Dy alone, in other stacks: about −0.25 V from a 1 nm cap, of which an unknown share reached the interface (Van Elshocht et al., Journal of Vacuum Science and Technology B 27, 209, 2009). No measured shift was compared for Sn.", "limits": "There is no silicon channel, gate metal or fixed charge, and the layer was put at the interface by hand. The potentials have no explicit long-range electrostatics. PET-MAD's energies favour large dipoles more than r²SCAN's do, so it probably exaggerates differences between layers. The slab's free faces can set its gap. The melt's height is fixed by an assumed volume for each oxide, which the added thickness mostly repeats.", "note": "This is one small glass. Its step scatters from glass to glass by 0.6 to 1.2 V, depending on the layer, so only the mean of many is a prediction. A state's shares are as our DFT code divides it among the atoms, and another division would give other shares.", "caution": "Some of these results are doubtful; see the notes after them.", "zero_of_the_shifts": "The blank only adds HfO₂ to HfO₂, which should shift nothing, yet its vacuum step lies 0.26 ± 0.05 V from that of the stack with no layer, for an unknown cause. So the zero of these shifts is unsure by about that much, and those from the blank were mostly more negative than the measured ones. This layer's mean shift is negative from the blank and positive from the stack with no layer, so the calculation doesn't show which way it moves a threshold.", "threshold_shift_of_all_cells_V": {"mean": -0.231, "standard_error": 0.069, "cells": 121, "mean_from_the_stack_with_no_layer": 0.03}, "r2SCAN": {"vacuum_step_hafnia_less_silica_eV": -2.265, "slab_gap_eV": 3.248, "highest_filled_state_shares": {"O": 0.95, "Si": 0.01, "Hf": 0.03, "Dy": 0.02, "Sn": 0.0}, "lowest_empty_state_shares": {"O": 0.59, "Si": 0.01, "Hf": 0.09, "Dy": 0.02, "Sn": 0.28}, "threshold_shift_V": 0.44, "largest_force_left_eV_per_angstrom": 0.073, "dopants": {"Dy": {"effective_coordination_number": 5.62, "oxygen_bond_angstrom": 2.296, "share_of_its_oxygens_on_Si": 0.39, "share_of_its_oxygens_on_Hf": 0.5}, "Sn": {"effective_coordination_number": 4.82, "oxygen_bond_angstrom": 2.024, "share_of_its_oxygens_on_Si": 0.11, "share_of_its_oxygens_on_Hf": 0.79}}, "Si_O_Si_bridges": 43, "oxygens_on_one_Si": 10, "O_O_bonds": 0}, "structure_from_the_learned_potentials": {"cell_angstrom": [10.5, 10.5, 29.0], "elements": "O Si O O O O O O Si Si O O O Si O O O Si O O Si O O O Si Si O Si Si Si Si O O O O O O Si Si O Si O Si O O O O O Si Si O O O Si O O O Si O O Si O Si O O Si Si O O O O O Hf O O O Hf O O O O O O O O O Hf O Hf O O O O O O O Hf O O O O O Hf O Hf O O O Hf O Hf Hf Hf O O O Hf O Hf Hf O O O Hf Hf O Hf O Hf O O Hf O O O Hf O Hf Hf Hf O Hf O O Dy O O Sn Sn O O O Sn Dy O Sn O O O O O Dy O O O Dy", "tags": "1100001100011111010100011011000110001000100101011100010010010101011010002121112222112222121221221112211112122222121211112112212221221111121221111111111111111111111111", "positions_angstrom": [[9.034, 6.924, 11.49], [0.946, 1.081, 9.307], [7.84, 9.416, 5.595], [8.157, 5.403, 7.384], [1.144, 0.239, 5.842], [3.814, 4.537, 5.582], [7.137, 8.746, 10.166], [6.54, 0.825, 9.727], [5.002, 1.686, 6.117], [2.759, 5.348, 6.545], [5.724, 2.92, 5.372], [1.242, 8.273, 14.745], [4.512, 9.473, 9.817], [3.201, 9.713, 10.811], [5.395, 4.57, 12.357], [6.811, 6.797, 13.384], [7.448, 3.324, 8.893], [6.853, 5.247, 13.004], [1.737, 1.59, 7.964], [4.377, 1.841, 13.987], [8.158, 5.497, 5.757], [0.932, 2.723, 5.644], [3.029, 6.828, 5.964], [9.286, 5.024, 9.69], [9.317, 5.371, 11.252], [9.995, 9.21, 8.647], [9.789, 8.765, 10.154], [1.408, 3.516, 11.519], [6.322, 9.556, 6.161], [4.019, 7.942, 6.579], [8.679, 4.283, 8.435], [4.98, 5.567, 10.013], [0.4, 4.896, 11.621], [1.177, 5.092, 6.444], [6.14, 9.698, 7.779], [0.122, 8.522, 5.599], [8.38, 9.228, 12.476], [4.744, 5.787, 8.441], [5.435, 4.437, 5.826], [9.903, 0.354, 8.697], [4.595, 4.261, 10.945], [5.652, 0.36, 5.501], [0.051, 3.935, 6.222], [0.906, 5.072, 17.743], [9.838, 3.474, 7.616], [5.143, 2.987, 10.117], [8.956, 8.503, 7.635], [1.924, 10.496, 10.062], [1.799, 9.783, 15.105], [6.177, 2.27, 9.07], [4.578, 7.365, 8.016], [5.369, 8.294, 5.747], [9.338, 4.465, 5.268], [8.497, 8.452, 11.105], [8.583, 6.984, 5.357], [2.973, 9.179, 6.488], [1.375, 2.992, 13.067], [1.333, 9.26, 6.446], [5.412, 1.902, 7.663], [0.889, 2.408, 10.389], [9.041, 8.372, 6.013], [2.694, 8.385, 11.614], [1.845, 1.586, 6.344], [5.294, 10.009, 14.014], [5.596, 4.886, 7.388], [4.073, 0.342, 13.357], [6.075, 9.77, 9.415], [3.397, 1.702, 5.935], [2.832, 9.636, 16.348], [3.217, 5.222, 8.128], [0.969, 8.95, 8.002], [6.674, 5.241, 5.127], [6.466, 7.754, 23.446], [9.402, 9.552, 20.15], [10.422, 6.015, 23.82], [7.796, 0.665, 14.657], [8.015, 9.352, 17.864], [1.285, 2.762, 19.393], [2.364, 9.512, 23.867], [5.168, 9.503, 23.816], [2.682, 4.256, 22.043], [10.463, 4.267, 21.856], [4.314, 9.539, 19.952], [3.666, 4.361, 18.24], [2.364, 6.006, 23.861], [7.938, 0.757, 22.055], [6.464, 0.755, 23.443], [7.61, 9.508, 23.873], [0.072, 4.36, 19.609], [10.469, 0.758, 21.859], [8.375, 5.894, 16.541], [10.414, 2.519, 23.81], [2.688, 0.756, 22.052], [9.259, 6.044, 20.21], [5.219, 7.748, 21.858], [7.941, 7.761, 22.062], [2.758, 9.348, 18.282], [2.647, 10.296, 13.851], [9.691, 2.99, 15.535], [5.212, 4.253, 21.85], [2.358, 2.511, 23.862], [4.386, 1.169, 17.88], [5.257, 0.93, 19.707], [1.453, 9.417, 19.944], [2.795, 2.492, 18.026], [10.471, 7.772, 21.867], [2.417, 3.096, 15.949], [7.935, 4.262, 22.05], [3.802, 6.006, 22.333], [7.605, 2.508, 23.861], [9.053, 6.011, 22.346], [1.214, 4.26, 23.44], [7.438, 4.114, 16.208], [5.217, 0.75, 21.855], [1.277, 6.065, 20.081], [5.167, 5.999, 23.812], [5.255, 7.57, 19.775], [6.835, 7.884, 18.637], [0.124, 7.826, 19.777], [7.918, 6.047, 18.613], [5.163, 2.506, 23.809], [3.916, 7.53, 18.232], [7.008, 4.362, 14.344], [1.22, 7.761, 23.45], [1.215, 0.76, 23.444], [3.971, 5.973, 20.217], [3.804, 9.507, 22.338], [7.61, 6.004, 23.871], [9.048, 2.512, 22.336], [6.468, 2.677, 19.818], [10.42, 9.519, 23.831], [3.799, 2.507, 22.332], [3.959, 2.513, 20.114], [5.398, 3.282, 15.998], [9.473, 0.695, 17.992], [9.319, 0.952, 15.804], [9.432, 2.315, 20.253], [6.46, 4.256, 23.438], [0.301, 0.666, 19.689], [9.057, 9.512, 22.35], [2.689, 7.759, 22.055], [5.265, 4.321, 19.622], [0.63, 0.366, 15.339], [6.478, 5.906, 20.114], [10.299, 7.152, 16.248], [8.092, 4.668, 12.047], [3.05, 5.24, 14.109], [8.089, 2.15, 18.789], [0.837, 3.835, 14.835], [9.301, 7.658, 18.24], [6.419, 4.746, 17.907], [6.568, 9.62, 16.575], [2.537, 6.035, 18.509], [1.91, 6.919, 13.151], [9.068, 9.124, 16.062], [4.047, 3.687, 14.663], [1.382, 7.798, 17.963], [2.964, 4.074, 11.219], [8.877, 4.069, 18.468], [0.41, 5.736, 14.578], [3.896, 0.37, 11.769], [7.268, 8.924, 14.257], [7.054, 0.327, 19.045], [1.792, 0.683, 18.251], [7.592, 2.126, 16.847], [5.833, 0.987, 15.773]]}, "structure_after_r2SCAN": {"cell_angstrom": [10.5, 10.5, 29.0], "elements": "O Si O O O O O O Si Si O O O Si O O O Si O O Si O O O Si Si O Si Si Si Si O O O O O O Si Si O Si O Si O O O O O Si Si O O O Si O O O Si O O Si O Si O O Si Si O O O O O Hf O O O Hf O O O O O O O O O Hf O Hf O O O O O O O Hf O O O O O Hf O Hf O O O Hf O Hf Hf Hf O O O Hf O Hf Hf O O O Hf Hf O Hf O Hf O O Hf O O O Hf O Hf Hf Hf O Hf O O Dy O O Sn Sn O O O Sn Dy O Sn O O O O O Dy O O O Dy", "tags": "1100001100011111010100011011000110001000100101011100010010010101011010002121112222112222121221221112211112122222121211112112212221221111121221111111111111111111111111", "positions_angstrom": [[9.171, 6.967, 11.575], [0.891, 1.076, 9.259], [7.84, 9.416, 5.595], [8.157, 5.403, 7.384], [1.144, 0.239, 5.842], [3.814, 4.537, 5.582], [7.12, 8.714, 10.153], [6.527, 0.806, 9.733], [5.002, 1.686, 6.117], [2.759, 5.348, 6.545], [5.724, 2.92, 5.372], [0.851, 8.323, 14.293], [4.492, 9.408, 9.718], [3.131, 9.661, 10.633], [5.168, 4.501, 12.342], [6.504, 6.846, 13.086], [7.448, 3.324, 8.893], [6.677, 5.302, 12.751], [1.737, 1.59, 7.964], [4.054, 1.876, 13.708], [8.158, 5.497, 5.757], [0.932, 2.723, 5.644], [3.029, 6.828, 5.964], [9.331, 5.153, 9.583], [9.228, 5.419, 11.148], [9.995, 9.21, 8.647], [9.764, 8.769, 10.152], [1.289, 3.487, 11.431], [6.322, 9.556, 6.161], [4.019, 7.942, 6.579], [8.679, 4.283, 8.435], [4.947, 5.541, 10.015], [0.279, 4.863, 11.558], [1.177, 5.092, 6.444], [6.14, 9.698, 7.779], [0.122, 8.522, 5.599], [8.308, 9.228, 12.464], [4.744, 5.787, 8.441], [5.435, 4.437, 5.826], [9.903, 0.354, 8.697], [4.472, 4.213, 10.858], [5.652, 0.36, 5.501], [0.051, 3.935, 6.222], [0.587, 5.022, 17.263], [9.838, 3.474, 7.616], [5.103, 2.962, 10.077], [8.956, 8.503, 7.635], [1.843, 10.463, 9.968], [1.414, 9.825, 14.644], [6.177, 2.254, 9.062], [4.578, 7.365, 8.016], [5.369, 8.294, 5.747], [9.338, 4.465, 5.268], [8.477, 8.459, 11.106], [8.583, 6.984, 5.357], [2.973, 9.179, 6.488], [1.27, 3.002, 12.982], [1.333, 9.26, 6.446], [5.412, 1.902, 7.663], [0.765, 2.381, 10.33], [9.041, 8.372, 6.013], [2.594, 8.333, 11.403], [1.845, 1.586, 6.344], [4.91, 10.02, 13.847], [5.596, 4.886, 7.388], [3.763, 0.376, 13.103], [6.06, 9.752, 9.4], [3.397, 1.702, 5.935], [2.433, 9.661, 15.899], [3.217, 5.222, 8.128], [0.969, 8.95, 8.002], [6.674, 5.241, 5.127], [6.092, 7.788, 22.993], [9.034, 9.58, 19.704], [10.048, 6.05, 23.367], [7.411, 0.733, 14.28], [7.701, 9.42, 17.525], [0.915, 2.77, 19.002], [1.99, 9.546, 23.414], [4.795, 9.537, 23.363], [2.309, 4.29, 21.59], [10.089, 4.301, 21.403], [3.937, 9.58, 19.486], [3.328, 4.4, 17.824], [1.991, 6.04, 23.408], [7.565, 0.791, 21.602], [6.091, 0.789, 22.99], [7.237, 9.542, 23.42], [-0.293, 4.38, 19.146], [10.096, 0.792, 21.406], [7.983, 6.028, 16.177], [10.041, 2.553, 23.357], [2.314, 0.791, 21.599], [8.902, 6.06, 19.767], [4.846, 7.782, 21.405], [7.567, 7.795, 21.609], [2.389, 9.361, 17.818], [2.268, 10.392, 13.42], [9.429, 3.01, 15.269], [4.838, 4.287, 21.397], [1.985, 2.545, 23.409], [4.084, 1.249, 17.424], [4.902, 0.965, 19.262], [1.085, 9.435, 19.482], [2.461, 2.515, 17.654], [10.097, 7.807, 21.414], [2.183, 3.134, 15.644], [7.561, 4.297, 21.597], [3.429, 6.04, 21.88], [7.232, 2.542, 23.408], [8.679, 6.045, 21.893], [0.841, 4.294, 22.986], [7.195, 4.168, 15.861], [4.844, 0.784, 21.402], [0.915, 6.07, 19.596], [4.794, 6.033, 23.359], [4.872, 7.622, 19.329], [6.49, 7.962, 18.272], [-0.218, 7.848, 19.34], [7.534, 6.132, 18.216], [4.79, 2.54, 23.356], [3.564, 7.552, 17.764], [7.195, 4.422, 13.972], [0.847, 7.795, 22.997], [0.842, 0.794, 22.991], [3.587, 6.029, 19.768], [3.43, 9.541, 21.885], [7.237, 6.038, 23.418], [8.674, 2.546, 21.883], [6.099, 2.724, 19.394], [10.047, 9.553, 23.378], [3.425, 2.541, 21.879], [3.59, 2.533, 19.67], [5.213, 3.487, 15.428], [9.137, 0.746, 17.594], [8.958, 0.993, 15.395], [9.074, 2.383, 19.816], [6.087, 4.29, 22.985], [-0.038, 0.712, 19.253], [8.683, 9.546, 21.897], [2.315, 7.793, 21.602], [4.917, 4.379, 19.191], [0.25, 0.397, 14.906], [6.092, 5.977, 19.715], [9.91, 7.25, 15.81], [7.792, 4.835, 11.61], [2.661, 5.339, 13.838], [7.728, 2.194, 18.387], [0.572, 3.935, 14.677], [8.959, 7.71, 17.834], [6.067, 4.801, 17.532], [6.242, 9.721, 16.267], [2.188, 6.052, 18.032], [1.506, 6.914, 12.752], [8.701, 9.207, 15.696], [3.723, 3.768, 14.212], [1.025, 7.798, 17.502], [2.846, 4.017, 11.094], [8.519, 4.106, 17.991], [0.022, 5.762, 14.281], [3.816, 0.368, 11.521], [6.889, 8.968, 14.042], [6.727, 0.385, 18.707], [1.469, 0.713, 17.84], [7.245, 2.157, 16.47], [5.497, 1.105, 15.422]]}, "notes_on_the_results": {"known_limit": "Where our DFT code holds a lanthanide's 4f shell in the core, it uses pslibrary's PAW files with an added f projector. That projector was set by agreement with VASP, so a repeat in VASP isn't wholly independent. "}, "run_times": ["melt and quench of 2 cells with the learned potential PET-MAD, 64 runs (166 atoms): 2,540 to 7,335 s each on 4 vCPUs (AMD EPYC, Intel Xeon).", "r²SCAN relaxation in our DFT code, 127 runs (166 atoms): 110 to 2,167 s each on 16 vCPUs (AMD EPYC, Intel Xeon).", "HSE06 single point in our DFT code, 3 runs (166 atoms): 571 to 743 s each on 16 vCPUs (AMD EPYC)."]}